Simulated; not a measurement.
{"film": "hydrogenated amorphous silicon carbide (SiC:H) with 42% H", "guest": "Fe", "method": "Plane-wave PAW DFT in our DFT code, at Γ, in fixed periodic cells with one added atom of the guest. Many starts were proposed by a learned potential, and r²SCAN found every structure here, with a cutoff of 330 eV, coarse grids and a held total spin. Energies are single points at those structures, with a free spin and the program's search for lower electronic states, in r²SCAN, r²SCAN+rVV10 and PBEsol at 570 eV, and in HSE06 and DD-PBE0 at 510 eV. (The cutoffs are smooth, and the program's warnings quote their upper ends, 10% higher.) Another method may prefer another site, spin or path than r²SCAN's. DD-PBE0 is PBE0 with 1/ε∞ of exact exchange, here 0.24. A full shell with a wide gap was tested for a magnetic state only in r²SCAN. There is no spin–orbit coupling, and no thermal or zero-point term. A cell's highest filled and lowest empty Kohn–Sham levels are given where they lie at the guest, shifted for its images, which can put them outside the gap.", "cells": "The film is modelled by 5 periodic cells, with no surface, which were chosen from 12 for a low energy and a wide gap. Each was built from chosen groups, with no dangling bond, by Wooten, Winer and Weaire's bond switching on our own rough springs, at a chosen 1.95 g/cm³, so its chemistry is assumed, and a deposited film has more defects. The learned potential PET-MAD-S 1.6 then relaxed each, with or without a brief anneal, and kept whichever of 70 or more local disturbances lowered it, and r²SCAN+rVV10 relaxed it to zero stress. This record uses 3 of them.", "check_against_measurements": "We found no measured energy of solution or charge level to check these against. Ten ions' bonds in silica, two silicate glasses and As₂Se₃ were a mean of 3.7% from those in X-ray absorption, and mostly too long, which missed our mark of 3%. The measured ions have compensating charges nearby, which these lack, and six are in a glass of another composition.", "known_errors": "Cells scatter by a median 0.14 eV, and in 10 trials another seed's first search moved the stablest energy by a mean of 0.15 eV (each about 6% of a typical one), and at worst by 0.65 eV. In cells four times as large, 9 energies at charge +1 moved by a mean of 0.02 eV (about 1%), 16 at +2 by 0.10 eV (2%), and 10 at higher charges by 0.25 eV (5%), and at worst by 0.53 eV. About a tenth of charged sites have a potential that is centred away from the guest, and can be further off. VASP's r²SCAN, at the same structures, differed from 21 energies of solution by a mean of 0.04 eV (1.5%). A search twice as hard found a site over 0.1 eV lower for 16 of 81 charges, and ended that much higher for 3. Real films have rarer and deeper sites, and other defects, than a few small cells do, and their density may differ.", "film_alone": {"atoms_in_a_cell": {"Si": 40, "C": 44, "H": 60}, "density_g_per_cm3": 1.98, "r²SCAN_permittivity_at_Γ_as_a_median_of_three_cells": {"static": 5.76, "optical": 4.25}, "gap_at_Γ_eV": {"r²SCAN": 3.09, "r²SCAN+rVV10": 3.06, "PBEsol": 2.67, "HSE06": 3.7, "DD-PBE0": 4.37}}, "definitions": "An energy of solution is that of moving one atom from its own crystal (ferromagnetic bcc Fe, relaxed in each semilocal method on a dense mesh), or from the vacuum, to the lowest site found in a cell. Any electrons go to or from the middle of that method's gap. A real contact sets another Fermi level, and each eV higher adds the charge × 1 eV, so a negative energy needn't mean that the metal dissolves. A charge is the whole cell's, and needn't be the guest's oxidation state. Its images are corrected by Kumagai and Oba's scheme. Charges from −1 to +3 were tried. A learned potential relaxed over 100 starts in a cell, in its voids and its bonds, and at each charge r²SCAN relaxed the lowest few and some others. In cell 2 r²SCAN also started from low sites found there for Cu. The guest replaces no atom, so a slow reaction with the film could end lower. A charge has values only if r²SCAN leaves no loose electron, hole or spin in the film in at least half of the cells, though the film's own bonds may take up or give a pair of electrons. A level under 0 or over the gap lies in a band. Two of the film's atoms count as bonded up to 0.33 Å over their covalent radii's sum, unless both are Si, Ge, B or P and they share two or more N, O or C neighbours. A bond is listed as broken or made only if their distance also changes by over 0.5 Å, and a metal's contacts with metals, Si or Ge aren't listed.", "stablest_charge_at_mid-gap": {"r²SCAN": "0", "r²SCAN+rVV10": "0", "PBEsol": "0", "HSE06": "0", "DD-PBE0": "0"}, "its_mean_energy_of_solution_eV": {"from_its_crystal": {"r²SCAN": 1.66, "r²SCAN+rVV10": 1.63, "PBEsol": 1.55}, "from_the_free_atom": {"r²SCAN": -2.96, "r²SCAN+rVV10": -3.26, "PBEsol": -4.11, "HSE06": -1.72, "DD-PBE0": -1.79}}, "references'_moments_μB": {"the_free_atom": 4.0, "an_atom_of_its_crystal": {"r²SCAN": 2.6, "r²SCAN+rVV10": 2.6, "PBEsol": 2.1}}, "mean_charge_levels_over_the_valence_edge_eV": {"r²SCAN": {"+2/+1": -0.26, "+1/0": 0.67, "0/−1": 1.8}, "r²SCAN+rVV10": {"+2/+1": -0.24, "+1/0": 0.65, "0/−1": 1.78}, "PBEsol": {"+2/+1": -0.41, "+1/0": 0.46, "0/−1": 1.44}, "HSE06": {"+2/+1": 0.14, "+1/0": 1.14, "0/−1": 2.38}, "DD-PBE0": {"+2/+1": 0.47, "+1/0": 1.46, "0/−1": 2.69}}, "methods_agree_on": {"the_stablest_charge": true, "the_sign_from_its_crystal": true, "the_sign_from_the_free_atom": true}, "by_charge": {"−1": {"mean_from_its_crystal_eV": {"r²SCAN": 1.91, "r²SCAN+rVV10": 1.88, "PBEsol": 1.65}, "mean_from_the_free_atom_eV": {"r²SCAN": -2.71, "r²SCAN+rVV10": -3.0, "PBEsol": -4.01, "HSE06": -1.19, "DD-PBE0": -1.28}, "r²SCAN_lowest_sites": {"cell 1": {"from_its_crystal_eV": 2.45, "charge_correction_in_that_eV": 0.29, "film's_bonds_changed": {"broken": {"C–H": 1}}, "neighbours_Å": "H 1.53, H 1.54, H 1.70, C 2.08, Si 2.21", "cell's_moment_μB": 1.0, "guest's_Hirshfeld_moment_μB": 0.86, "highest_filled_level": {"over_the_film's_valence_edge_eV": 1.62, "share_on_the_guest": 0.41}, "lowest_empty_level": {"over_the_film's_valence_edge_eV": 2.99, "share_on_the_guest": 0.22}, "atoms_within_3.6_Å_of_the_guest_xyz": "H 1.10 0.66 0.84; H -0.31 -0.33 1.47; H 1.27 -1.11 -0.22; C -1.95 0.59 -0.41; Si 0.92 -0.83 -1.79; Si 0.62 2.12 0.02; Si -0.81 1.13 -1.72; H -0.11 -2.21 0.53; Si -2.75 -1.05 -0.23; H 2.89 -0.31 0.86; H -1.12 2.36 1.74; C -0.18 2.89 -1.65; C -0.37 -3.28 0.58; C -0.17 2.91 1.67; H 0.42 2.50 2.49; C 2.30 2.65 -0.75"}, "cell 2": {"from_its_crystal_eV": 1.43, "charge_correction_in_that_eV": 0.27, "film's_bonds_changed": {"broken": {"Si–C": 3}, "made": {"Si–Si": 1, "Si–C": 1}}, "neighbours_Å": "H 1.70, H 1.76, C 2.00, C 2.12", "cell's_moment_μB": 3.0, "guest's_Hirshfeld_moment_μB": 2.53, "highest_filled_level": {"over_the_film's_valence_edge_eV": 1.82, "share_on_the_guest": 0.27}, "lowest_empty_level": {"over_the_film's_valence_edge_eV": 3.21, "share_on_the_guest": 0.43}, "atoms_within_3.6_Å_of_the_guest_xyz": "H -0.71 0.40 1.49; H -1.53 -0.86 -0.11; C 1.04 1.63 -0.52; C 1.44 -1.31 0.85; Si 0.23 -0.77 2.14; Si -0.97 -1.92 -1.15; Si 1.13 -2.60 -0.46; Si 2.04 0.80 -1.88; H -0.42 2.44 1.82; H -1.94 -1.55 1.81; H -2.57 1.66 0.46; Si 1.91 2.23 1.05; C -1.01 -0.95 -2.81; Si -0.04 2.86 -1.44; Si 3.07 -0.56 0.69; C -1.21 -1.93 2.52; Si 0.74 -0.39 -3.38; H -3.12 0.31 -1.62; C 0.53 2.68 2.31"}, "cell 3": {"from_its_crystal_eV": 1.85, "charge_correction_in_that_eV": 0.22, "film's_bonds_changed": {"broken": {"Si–C": 2, "Si–H": 1}, "made": {"Si–C": 1}}, "neighbours_Å": "H 1.51, H 1.60, Si 2.10, Si 2.14, C 2.26, Si 2.52, C 2.58, Si 2.63", "cell's_moment_μB": 1.0, "guest's_Hirshfeld_moment_μB": 0.82, "highest_filled_level": {"over_the_film's_valence_edge_eV": 1.48, "share_on_the_guest": 0.38}, "lowest_empty_level": {"over_the_film's_valence_edge_eV": 2.96, "share_on_the_guest": 0.35}, "atoms_within_3.6_Å_of_the_guest_xyz": "H 0.32 -0.94 -1.14; H -0.98 -1.26 -0.04; Si 0.84 -0.27 1.91; Si 1.99 -0.04 -0.79; C -0.06 1.45 1.73; Si -1.67 -1.15 1.45; Si 0.87 2.05 -1.18; C -1.10 2.14 -0.92; Si -1.77 1.68 0.98; H -0.22 -0.28 -2.93; H -2.28 -0.90 -1.74; C -0.61 -0.84 3.00; C -2.98 0.11 1.16; H 2.41 -0.69 -2.06; Si -1.98 1.37 -2.46; H 0.09 -3.08 1.66; C -2.98 -0.08 -1.91"}}}, "0": {"mean_from_its_crystal_eV": {"r²SCAN": 1.66, "r²SCAN+rVV10": 1.63, "PBEsol": 1.55}, "mean_from_the_free_atom_eV": {"r²SCAN": -2.96, "r²SCAN+rVV10": -3.26, "PBEsol": -4.11, "HSE06": -1.72, "DD-PBE0": -1.79}, "r²SCAN_lowest_sites": {"cell 1": {"from_its_crystal_eV": 1.85, "film's_bonds_changed": "none", "neighbours_Å": "H 1.57, H 1.72, H 2.19, Si 2.21, C 2.21", "cell's_moment_μB": 2.0, "guest's_Hirshfeld_moment_μB": 1.79, "highest_filled_level": {"over_the_film's_valence_edge_eV": 0.71, "share_on_the_guest": 0.35}, "lowest_empty_level": {"over_the_film's_valence_edge_eV": 2.59, "share_on_the_guest": 0.54}, "atoms_within_3.6_Å_of_the_guest_xyz": "H 0.92 0.68 1.08; H 1.30 -1.10 -0.26; Si 0.89 -0.82 -1.81; H -0.14 -2.13 0.53; Si -0.83 1.18 -1.67; C -2.08 0.66 -0.31; Si 0.56 2.18 0.09; H -1.89 1.09 0.68; H 2.79 -0.24 0.89; Si -2.90 -1.03 -0.18; C -0.44 -3.18 0.62; H -1.19 2.47 1.88; C -0.26 2.95 -1.59; C -0.24 2.99 1.73; C 2.22 2.71 -0.69"}, "cell 2": {"from_its_crystal_eV": 1.35, "film's_bonds_changed": {"broken": {"Si–C": 3}, "made": {"Si–Si": 1, "Si–C": 1}}, "neighbours_Å": "H 1.74, H 1.76, C 1.93, C 2.02", "cell's_moment_μB": 2.0, "guest's_Hirshfeld_moment_μB": 2.03, "highest_filled_level": {"over_the_film's_valence_edge_eV": 0.7, "share_on_the_guest": 0.61}, "lowest_empty_level": {"over_the_film's_valence_edge_eV": 1.52, "share_on_the_guest": 0.29}, "atoms_within_3.6_Å_of_the_guest_xyz": "H -0.70 0.37 1.54; H -1.48 -0.96 -0.05; C 1.09 1.53 -0.47; C 1.38 -1.24 0.81; Si 0.20 -0.77 2.20; Si -0.97 -1.99 -1.13; Si 2.09 0.73 -1.87; Si 1.14 -2.63 -0.46; H -0.39 2.38 1.88; H -2.56 1.60 0.53; C -1.00 -0.99 -2.75; Si -0.06 2.80 -1.37; H -1.94 -1.60 1.87; Si 1.95 2.21 1.12; Si 3.08 -0.57 0.71; C -1.20 -1.96 2.57; Si 0.76 -0.44 -3.34; H -3.09 0.27 -1.55; Si -2.21 0.54 -2.73; C 0.55 2.63 2.36"}, "cell 3": {"from_its_crystal_eV": 1.78, "film's_bonds_changed": {"broken": {"Si–C": 1, "Si–H": 1}, "made": {"Si–H": 1}}, "neighbours_Å": "H 1.69, H 1.83, C 2.09, Si 2.22, Si 2.44, C 2.68", "cell's_moment_μB": 2.0, "guest's_Hirshfeld_moment_μB": 1.88, "highest_filled_level": {"over_the_film's_valence_edge_eV": 0.47, "share_on_the_guest": 0.54}, "lowest_empty_level": {"over_the_film's_valence_edge_eV": 2.36, "share_on_the_guest": 0.57}, "atoms_within_3.6_Å_of_the_guest_xyz": "H 1.05 -1.23 -0.50; H -1.12 -1.39 0.41; C -0.08 1.41 1.54; Si 1.97 0.06 -0.89; Si 0.51 -0.18 2.15; Si 0.65 2.11 -1.04; C -1.36 2.18 -0.76; Si -1.88 1.59 1.09; H -0.45 -0.19 -2.66; Si -2.05 -1.25 1.67; H -2.50 -0.85 -1.52; H 2.42 -0.33 -2.26; C -1.02 -0.68 3.14; C -0.94 0.56 -3.30; C -3.23 0.08 1.28; H 0.71 -3.29 -0.93; C 3.45 0.59 0.13; Si -2.27 1.43 -2.27; H -0.27 -3.07 1.79; C 1.70 3.17 0.08"}}}, "+1": {"mean_from_its_crystal_eV": {"r²SCAN": 2.54, "r²SCAN+rVV10": 2.51, "PBEsol": 2.43}, "mean_from_the_free_atom_eV": {"r²SCAN": -2.09, "r²SCAN+rVV10": -2.38, "PBEsol": -3.23, "HSE06": -1.01, "DD-PBE0": -1.07}, "r²SCAN_lowest_sites": {"cell 1": {"from_its_crystal_eV": 2.73, "charge_correction_in_that_eV": 0.26, "film's_bonds_changed": {"broken": {"Si–C": 1}}, "neighbours_Å": "H 1.63, H 1.97, C 2.00, C 2.06, Si 2.14, Si 2.20, Si 2.25", "cell's_moment_μB": 1.0, "guest's_Hirshfeld_moment_μB": 1.0, "highest_filled_level": {"over_the_film's_valence_edge_eV": -0.04, "share_on_the_guest": 0.49}, "lowest_empty_level": {"over_the_film's_valence_edge_eV": 1.27, "share_on_the_guest": 0.55}, "atoms_within_3.6_Å_of_the_guest_xyz": "H -0.32 -0.77 -1.40; H 1.00 0.29 -1.66; C 1.43 -1.09 0.87; C -0.74 0.52 1.86; Si -2.08 0.22 0.45; Si 1.03 1.26 1.48; Si -0.38 2.12 -0.65; C 0.69 1.32 -1.97; H -0.61 -0.35 2.51; Si -1.12 -2.06 -1.19; C -2.49 -1.61 0.10; C 0.72 2.85 0.64; Si 0.86 -2.86 0.78; Si 3.05 -0.82 -0.02; C 0.28 -3.25 -0.93"}, "cell 2": {"from_its_crystal_eV": 2.29, "charge_correction_in_that_eV": 0.28, "film's_bonds_changed": {"broken": {"Si–C": 3}, "made": {"Si–Si": 1, "Si–C": 1}}, "neighbours_Å": "H 1.78, H 1.82, C 1.91, C 1.97", "cell's_moment_μB": 3.0, "guest's_Hirshfeld_moment_μB": 2.81, "highest_filled_level": {"over_the_film's_valence_edge_eV": -0.65, "share_on_the_guest": 0.59}, "atoms_within_3.6_Å_of_the_guest_xyz": "H -0.75 0.24 1.60; H -1.54 -0.97 -0.13; C 1.03 1.52 -0.52; C 1.29 -1.27 0.78; Si 0.16 -0.85 2.27; Si -1.07 -2.06 -1.16; Si 2.05 0.67 -1.90; Si 1.06 -2.70 -0.48; H -0.47 2.28 1.89; H -2.63 1.52 0.50; Si -0.17 2.76 -1.38; Si 1.90 2.17 1.13; C -1.06 -1.05 -2.76; Si 3.02 -0.62 0.71; H -1.96 -1.69 1.84; Si 0.69 -0.52 -3.35; C 0.47 2.55 2.35; C -1.24 -2.04 2.56; H -3.15 0.20 -1.56; C 3.41 -0.25 -1.09; Si -2.28 0.48 -2.74"}, "cell 3": {"from_its_crystal_eV": 2.6, "charge_correction_in_that_eV": 0.26, "film's_bonds_changed": {"broken": {"Si–C": 1}}, "neighbours_Å": "C 1.93, C 2.00, Si 2.19, C 2.27, C 2.48, Si 2.50, Si 2.69", "cell's_moment_μB": 3.0, "guest's_Hirshfeld_moment_μB": 2.6, "lowest_empty_level": {"over_the_film's_valence_edge_eV": 0.87, "share_on_the_guest": 0.66}, "atoms_within_3.6_Å_of_the_guest_xyz": "C -0.49 -1.85 -0.27; C 1.26 1.20 0.98; Si 1.95 0.20 -0.99; C -1.74 0.24 1.45; C -1.81 0.31 -1.67; Si -0.26 1.17 2.19; Si -1.66 -1.69 1.14; H -1.13 1.00 -2.19; Si -1.14 -1.45 -1.94; Si -2.40 1.23 -0.07; Si 2.04 -0.21 2.13; Si 0.96 -2.86 0.13; H 0.41 2.72 -1.53; C 2.06 -2.04 1.49; H -0.91 3.27 -0.33; C 0.69 0.06 3.43; C 0.22 -1.41 -3.21; C 2.18 1.02 -2.62; H -2.70 0.35 -2.31"}}}, "+2": {"mean_from_its_crystal_eV": {"r²SCAN": 4.34, "r²SCAN+rVV10": 4.28, "PBEsol": 4.17}, "mean_from_the_free_atom_eV": {"r²SCAN": -0.29, "r²SCAN+rVV10": -0.6, "PBEsol": -1.49, "HSE06": 0.7, "DD-PBE0": 0.65}, "r²SCAN_lowest_sites": {"cell 1": {"from_its_crystal_eV": 4.25, "charge_correction_in_that_eV": 1.05, "film's_bonds_changed": "none", "neighbours_Å": "H 1.62, C 1.96, H 2.05, C 2.11, Si 2.19, Si 2.31, Si 2.31", "cell's_moment_μB": 2.0, "guest's_Hirshfeld_moment_μB": 1.76, "lowest_empty_level": {"over_the_film's_valence_edge_eV": 0.14, "share_on_the_guest": 0.49}, "atoms_within_3.6_Å_of_the_guest_xyz": "H -0.54 -0.57 -1.42; C 1.47 -0.85 0.96; H 1.07 0.37 -1.70; C -0.73 0.59 1.89; Si -2.10 0.27 0.55; Si 1.08 1.28 1.58; Si -0.32 2.20 -0.62; C 0.73 1.40 -1.95; Si -1.17 -1.97 -1.15; H -0.61 -0.30 2.52; C -2.51 -1.53 0.17; Si 0.86 -2.69 0.85; C 0.77 2.87 0.70; Si 3.12 -0.68 0.05; C 0.28 -3.09 -0.87"}, "cell 2": {"from_its_crystal_eV": 4.28, "charge_correction_in_that_eV": 1.03, "film's_bonds_changed": {"broken": {"Si–C": 3}, "made": {"Si–Si": 1, "Si–C": 1}}, "neighbours_Å": "H 1.79, H 1.82, C 2.00, C 2.06", "cell's_moment_μB": 4.0, "guest's_Hirshfeld_moment_μB": 3.14, "highest_filled_level": {"over_the_film's_valence_edge_eV": -1.21, "share_on_the_guest": 0.61}, "lowest_empty_level": {"over_the_film's_valence_edge_eV": -0.21, "share_on_the_guest": 0.29}, "atoms_within_3.6_Å_of_the_guest_xyz": "H -1.53 -0.93 0.02; H -0.64 0.35 1.67; C 1.27 -1.25 0.90; C 0.98 1.74 -0.52; Si 0.15 -0.80 2.38; Si -1.08 -2.05 -1.00; Si 2.01 0.73 -1.79; Si 1.05 -2.68 -0.33; C -1.08 -1.02 -2.60; Si -0.36 2.81 -1.19; H -2.64 1.53 0.66; H -0.51 2.33 2.04; Si 2.98 -0.58 0.83; Si 1.87 2.25 1.25; H -2.04 -1.51 2.02; Si 0.67 -0.50 -3.21; H -3.20 0.21 -1.40; C 3.37 -0.17 -0.96; Si -2.33 0.48 -2.58; C -1.30 -1.94 2.70"}, "cell 3": {"from_its_crystal_eV": 4.48, "charge_correction_in_that_eV": 0.94, "film's_bonds_changed": {"broken": {"Si–C": 1, "Si–H": 1}, "made": {"Si–H": 1}}, "neighbours_Å": "H 1.78, H 1.86, C 1.98, Si 2.31, Si 2.48, C 2.51", "guest's_Bader_charge_e": 0.55, "cell's_moment_μB": 2.0, "guest's_Hirshfeld_moment_μB": 2.51, "atoms_within_3.6_Å_of_the_guest_xyz": "H 1.12 -1.22 -0.65; H -1.04 -1.49 0.42; C 0.07 1.32 1.48; Si 2.08 0.02 -0.95; Si 0.60 -0.23 2.22; Si 0.78 2.08 -1.11; C -1.22 2.05 -0.78; Si -1.80 1.48 1.07; H -0.33 -0.27 -2.69; Si -1.99 -1.36 1.68; H -2.40 -0.97 -1.52; C -0.94 -0.76 3.13; C -3.14 -0.02 1.27; Si -2.17 1.31 -2.28; H 2.50 -0.35 -2.33; C -0.84 0.47 -3.33; C 3.53 0.50 0.11; C -3.12 -0.16 -1.73; Si 0.83 3.07 1.61; C 1.81 3.09 0.05"}}}}, "charges_with_no_value": {"+3": "In r²SCAN a hole lies in the film, or in a new bond between its anions, in most or all of the cells."}, "doubts": ["Some of these results are doubtful; see the notes after them."], "notes_on_the_results": {"doubts": ["At charge −1, the cells' sites rank quite differently in PBEsol, HSE06 and DD-PBE0 than in r²SCAN, so the mean there is probably too high, and its levels unsure.", "At charge 0 in cell 2, the state in HSE06 and DD-PBE0 has a moment of about 4 μB, but the structure was found with 2.", "At charge +1, the cells' sites rank quite differently in PBEsol than in r²SCAN, so the mean there is probably too high, and its levels unsure.", "At charge +2 in cell 3, in r²SCAN, r²SCAN+rVV10, PBEsol and HSE06, a hole lies in the film, or in a new bond between its anions.", "At charge +2, the cells' sites rank quite differently in PBEsol than in r²SCAN, so the mean there is probably too high, and its levels unsure."]}, "run_times": ["the guest's starting places, by geometry alone, 3 runs: 12 to 21 s each on 4 vCPUs (AMD EPYC 9755).", "relaxations with a learned potential, and not DFT, 30 runs (145 atoms): 6 to 33 s each on one shared H100.", "relaxations at each charge, in r²SCAN at the searches' cutoff, in our DFT code, 3 runs (145 atoms): 319 to 354 s each on one H100.", "single points in r²SCAN, then r²SCAN+rVV10, then PBEsol, with the search for lower states, in our DFT code, 15 runs (144 to 145 atoms): 31 to 401 s each on 8 vCPUs (AMD EPYC, AMD EPYC 9755).", "single points in HSE06, then DD-PBE0, with the search for lower states, in our DFT code, 3 runs (144 atoms): 13 to 19 s each on one H200.", "relaxations of the film with the guest taken out, in r²SCAN at the searches' cutoff, in our DFT code, 7 runs (144 atoms): 138 to 339 s each on 4 vCPUs (AMD EPYC 9755).", "single points in HSE06, then DD-PBE0, with the search for lower states, in our DFT code, 12 runs (145 atoms): 29 to 48 s each on one H100.", "relaxations at each charge, in r²SCAN at the searches' cutoff, in our DFT code, 4 runs (145 atoms): 399 to 909 s each on 4 vCPUs (AMD EPYC 9755).", "single points in r²SCAN, with the search for lower states, in our DFT code, 6 runs (144 atoms): 43 to 155 s each on 8 vCPUs (AMD EPYC 9755).", "the free atom in r²SCAN, in our DFT code (1 atoms): 56 s on 8 vCPUs (AMD EPYC).", "the free atom in r²SCAN+rVV10, in our DFT code (1 atoms): 90 s on 8 vCPUs (AMD EPYC).", "the free atom in PBEsol, in our DFT code (1 atoms): 75 s on 8 vCPUs (AMD EPYC).", "the free atom in HSE06, in our DFT code (1 atoms): 60 s on 8 vCPUs (AMD EPYC).", "the free atom in DD-PBE0, in our DFT code (1 atoms): 253 s on 8 vCPUs (Intel Xeon).", "the guest's own crystal, relaxed in r²SCAN, in our DFT code (1 atoms): 8 s on 8 vCPUs (AMD EPYC).", "the guest's own crystal, relaxed in r²SCAN+rVV10, in our DFT code (1 atoms): 10 s on 8 vCPUs (AMD EPYC).", "the guest's own crystal, relaxed in PBEsol, in our DFT code (1 atoms): 7 s on 8 vCPUs (AMD EPYC)."]}